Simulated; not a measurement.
{"formula": "Cu2CdGeTe3S", "space_group": "Cm", "property": "lattice thermal conductivity", "of": {"temperature_K": 300}, "method": {"name": "the phonons' Boltzmann equation with three-phonon, four-phonon and isotope scattering, and wave-like tunnelling between branches, on forces from r²SCAN+rVV10", "program": "The DFT code, phono3py 4.13 and FourPhonon 1.3, with our own scripts for the force constants", "known_error": "In our test of r²SCAN near 300 K on 44 crystals that are bonded in three dimensions, it lay typically 13% above single crystals' measured values and 50% above polycrystals', and one in ten was off by a factor of 2."}, "notes": ["Te and S are ordered here on sites with like surroundings, over which a real sample may mix them at random. The conductivity is the ordered model's. Scattering by disorder is left out, so the disordered alloy's may be several times lower, above all where it mixes unlike masses.", "The conductivity is a mean over directions, for the perfect lattice as it is at 0 K, whether or not that survives to this temperature.", "The force constants were fitted to the forces in 178 randomly displaced supercells, without the long-range forces of Born charges, for which the crystal's gap in r²SCAN+rVV10 is too narrow.", "The strongest bonds set the cubic forces' share, which says little of a loosely held atom.", "The carriers' medians are weighted by the heat that each mode carries, and that of the free path needn't be the product of the other two. These medians follow whichever modes still carry the heat, so more scattering can raise them.", "Branches are counted from the lowest at each wavevector.", "The phonons' mesh has 1,458 wavevectors, and a listed mode's share of the heat is that of all its equivalent wavevectors together. The modes nearest Γ also stand for the longer waves that the mesh misses, so their shares, and those of the lowest frequencies, depend on the mesh.", "Tunnelling between branches is in the conductivity, and is left out of the shares of the heat and of the medians.", "The grains' walls are taken to scatter every phonon. The values by axis within one grain have the bulk crystal's tunnelling.", "An element's sites are numbered in the order in which the structure lists them.", "Wavevectors q are in the reciprocal axes of the conventional cell.", "The values leave out spin–orbit coupling.", "The remaining notes are on the crystal's structure and ground state.", "The ground state's two gaps alone don't show whether spin–orbit coupling has inverted the bands.", "r²SCAN+rVV10 puts Cu's and Ag's filled d levels too high, so such a compound's gap is typically 0.6 to 1.1 eV too narrow, and can close."], "structure": {"cell": {"a": 8.445, "b": 8.477, "c": 7.086, "beta": 125.56}, "sites": [["Cu", "4b", 0, 0.2242, 0], ["Cd", "2a", 0.4713, 0, 0.4572], ["Ge", "2a", 0.0076, 0, 0.4664], ["Te", "2a", 0.6253, 0, 0.1921], ["Te", "4b", 0.1309, 0.2377, 0.7524], ["S", "2a", 0.0962, 0, 0.2144]], "relaxed_in": "r²SCAN+rVV10", "starting_structure": "a calculated one from the Open Quantum Materials Database"}, "values": {"conductivity_W_per_m_K": 3.9, "conductivity_by_axis_W_per_m_K": {"a": 4.3, "b": 4.0, "c": 3.8}, "principal_conductivities_W_per_m_K": [3.4, 4.0, 4.3], "isotopically_pure_conductivity_W_per_m_K": 3.9, "conductivity_in_100_nm_grains_W_per_m_K": 1.9, "conductivity_by_axis_within_one_100_nm_grain_W_per_m_K": {"a": 2.2, "b": 2.0, "c": 1.8}, "frequency_below_which_heat_is_carried_in_100_nm_grains_cm-1": {"50%": 38, "90%": 87}, "percent_of_heat_by_the_lowest_three_branches_in_100_nm_grains": 66, "lattice_thermal_diffusivity_mm2_per_s": 2.5, "isochoric_heat_capacity_MJ_per_m3_K": 1.53, "heat_carriers": {"median_free_path_nm": 110, "median_speed_km_per_s": 1.9, "median_lifetime_ps": 51, "percent_of_heat_capacity_that_carries_half_the_heat": 0.45}, "frequency_below_which_heat_is_carried_cm-1": {"50%": 27, "90%": 66}, "percent_of_heat_by_frequency_cm-1": {"0 to 20": 31, "20 to 30": 27, "30 to 40": 18, "40 to 50": 7, "50 to 60": 5, "60 to 70": 4, "70 to 80": 3, "80 to 90": 1, "over 90": 5}, "percent_of_heat_by_branch": {"1": 31, "2": 28, "3": 23, "4": 2, "5": 4, "6": 2, "7 to 24": 10}, "modes_that_carry_the_most_heat": [{"branch": 3, "at": "q = (1/9, 1/9, 0)", "equivalent_wavevectors": 4, "frequency_cm-1": 27, "speed_km_per_s": 3.7, "lifetime_ps": 77, "percent_of_heat": 2.4}, {"branch": 3, "at": "q = (1/9, 1/9, −1/9)", "equivalent_wavevectors": 4, "frequency_cm-1": 27, "speed_km_per_s": 3.7, "lifetime_ps": 76, "percent_of_heat": 2.4}, {"branch": 3, "at": "q = (1/9, 0, −1/9)", "equivalent_wavevectors": 2, "frequency_cm-1": 23, "speed_km_per_s": 4.1, "lifetime_ps": 100, "percent_of_heat": 2.4}, {"branch": 3, "at": "q = (0, 0, 1/9)", "equivalent_wavevectors": 2, "frequency_cm-1": 23, "speed_km_per_s": 3.5, "lifetime_ps": 140, "percent_of_heat": 2.3}, {"branch": 1, "at": "q = (1/9, 1/9, 0)", "equivalent_wavevectors": 4, "frequency_cm-1": 12, "speed_km_per_s": 2.2, "lifetime_ps": 210, "percent_of_heat": 2.3}, {"branch": 3, "at": "q = (0, 1/9, 0)", "equivalent_wavevectors": 2, "frequency_cm-1": 18, "speed_km_per_s": 4.1, "lifetime_ps": 130, "percent_of_heat": 2.3}, {"branch": 3, "at": "q = (1/9, 0, 0)", "equivalent_wavevectors": 2, "frequency_cm-1": 22, "speed_km_per_s": 4.0, "lifetime_ps": 99, "percent_of_heat": 2.2}, {"branch": 1, "at": "q = (1/9, 1/9, −1/9)", "equivalent_wavevectors": 4, "frequency_cm-1": 12, "speed_km_per_s": 2.1, "lifetime_ps": 200, "percent_of_heat": 2.1}], "heat_capacity_weighted_anharmonic_linewidth_percent_of_frequency": 2.0, "cubic_forces_at_classical_thermal_displacements_percent_of_harmonic": 22, "four_phonon_percent_of_heat_carrying_phonons_scattering": 15, "tunnelling_percent_of_conductivity": 2}, "ground_state": {"method": "r²SCAN+rVV10", "program": "dft", "energy_above_hull_meV_per_atom": 34, "magnetic_order": "none"}, "notes_on_the_results": {"notes": ["The direction of the lowest principal value lies 5° from the normal to a and b.", "The conductivity would be 19% higher without four-phonon scattering, and 1% lower in the relaxation-time approximation.", "Our own correction for the longest sound waves, which phono3py's mesh samples poorly, gives 15% of the conductivity.", "Tunnelling isn't calculated again for the mean values without four-phonon scattering, with one isotope of each element and in grains, but is held at 0.07 W/(m K).", "By the fitted force constants, the lowest optical mode at Γ is 45 cm⁻¹, moving the atoms mostly along b, with 40% of its kinetic energy on Te (22% on Te2 and 18% on Te1), 28% on Cu and 28% on Cd; and the lowest mode of the waves that double the cell, at q = (1, 0, 1/2), is 36 cm⁻¹, moving the atoms mostly along a, with 61% of its kinetic energy on Te (61% on Te2) and 38% on Cu. Under 40 cm⁻¹ the fit can be off by tens of cm⁻¹, and can hide a weak instability.", "A separate calculation of its harmonic spectrum, by frozen waves, found no imaginary mode at its own wavevectors."]}, "run_times": {"this_property": ["Drawing of randomly displaced supercells: 1 s on 4 vCPUs (Intel Xeon).", "r²SCAN+rVV10 single point, 182 runs: from 14 s (32 atoms, 16 k-points) to 1.9 min (40 atoms, 24 k-points) on 16 vCPUs (AMD EPYC), summing to 99 min.", "phono3py and FourPhonon, phonon Boltzmann transport with three-phonon scattering and randomly sampled four-phonon processes, after a fit of force constants to given forces (8 atoms, 1,458 three-phonon q-points): 5.4 min on 16 vCPUs (AMD EPYC).", "Together these used 28 vCPU-hours."]}}